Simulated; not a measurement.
{"formula": "La2NiRuO6", "space_group": "P2_1/c", "property": "surface energy and band edges", "of": {"face": "(1 1 1)", "termination": "O (out of 4 O), with 3 O (out of 4 O) at 0.46 Å and O at 1.09 Å beneath it as cut"}, "method": {"name": "r²SCAN on a slab", "program": "dft"}, "notes": ["Those differ slightly, which adds to the error of any difference between the runs, and can by itself fail a check.", "The cut isn't flat, but goes round some atoms.", "The slab is bare and stoichiometric. A learned potential (PET-OMat) chose its cut and starting positions, from which r²SCAN relaxed it, with its middle held.", "The remaining notes are on the crystal's structure and ground state.", "r²SCAN can choose the wrong magnetic order, or give one to a crystal that really has none."], "caution": "Some of these results are doubtful; see the notes after them.", "structure": {"cell": {"a": 5.589, "b": 5.574, "c": 9.643, "beta": 125.31}, "sites": [["La", "4e", 0.2592, 0.0515, 0.7509], ["Ni", "2a", 0, 0, 0], ["Ru", "2d", 0.5, 0, 0.5], ["O", "4e", 0.1685, 0.0069, 0.2526], ["O", "4e", 0.2488, 0.7002, 0.041], ["O", "4e", 0.3428, 0.2109, 0.0477]], "relaxed_in": "r²SCAN", "starting_structure": "a measured one from the Crystallography Open Database", "slab": {"atoms": 120, "thickness_A": 16.7, "surface_cell": {"a": 7.89, "b": 11.14, "gamma": 89.9}}}, "values": {"surface_energy_J_per_m2": null, "ionisation_energy_eV": null, "electron_affinity_eV": null}, "ground_state": {"method": "r²SCAN", "program": "dft", "energy_above_hull_meV_per_atom": 0, "magnetic_order": "ferrimagnetic"}, "notes_on_the_results": {"notes": ["The slab, or the cell that it's set against, may not have kept the crystal's state of spins and orbitals. So its figures are unreliable, and none is given as a value.", "The cut breaks 17.1 La–O (2.39 to 3.16 Å), 6.8 Ni–O (2.04 to 2.06 Å) and 2.3 Ru–O (2.00 Å) bonds per nm², besides 2.3 La–O (3.23 Å) contacts, for the two new faces together.", "In r²SCAN+U (U = 2.4 eV on Ni) the crystal has a gap of 0.26 eV. Here it's relaxed and cut without the U, which our slabs keep only for closed shells, or for magnets with a clear gap. The slab's d or f electrons may still have settled in other orbitals than the crystal's, which isn't checked directly.", "The remaining notes are on the crystal's structure and ground state.", "Against the structure on which the magnetic orders were first compared, the lowest one's relaxation strains the crystal by up to 1.1% and shifts atoms by up to 0.08 Å.", "Without a U, the gap in r²SCAN of a compound with moments on an open d shell can be several times too narrow.", "The ground state leaves out spin–orbit coupling, which is strong on Ru, and can change or remove the moments, and with them the order and any gap."], "on_the_method": {"known_error": "None applies, since it gives no value."}}, "run_times": {"this_property": ["The learned potential PET-OMat, first guess at the structure, which DFT may not use (20 atoms): 7 s on 4 vCPUs (AMD EPYC).", "The learned potential PET-OMat, screening and relaxations of candidate slabs, 3 runs (at most 96 atoms): from 84 s (1 face) to 4.0 min (14 faces) on 16 vCPUs, summing to 7.2 min.", "r²SCAN relaxation in a fixed cell, 8 runs (spin-polarised, cell with vacuum): from 1.9 min (40 atoms, 12 k-points, 9 steps) to 4.3 min (120 atoms, 6 k-points, 7 steps) on 16 vCPUs (AMD EPYC), summing to 25 min.", "r²SCAN single point, 17 runs (spin-polarised): from 28 s (40 atoms, 9 k-points, cell with vacuum) to 6.8 min (60 atoms, 36 k-points, cell with vacuum) on 16 vCPUs (AMD EPYC), summing to 42 min.", "r²SCAN single point with band energies, 5 runs (spin-polarised): from 12 s (20 atoms, 72 k-points, bands at 1 k-point) to 9.6 min (120 atoms, 12 k-points, bands at 17 k-points, cell with vacuum) on 16 vCPUs (AMD EPYC), summing to 29 min.", "r²SCAN single point with band energies (20 atoms, 36 k-points, bands at 1 k-point, spin-polarised): 23 s on 4 vCPUs (AMD EPYC).", "HSE06 single point with band energies (20 atoms, 36 k-points, bands at 2 k-points, spin-polarised): 2.1 min on 16 vCPUs (AMD EPYC).", "HSE06 single point, unfinished, 2 runs (80 atoms, 6 k-points, spin-polarised, cell with vacuum): 5.0 h each on 32 vCPUs (AMD EPYC).", "r²SCAN single point (60 atoms, 100 k-points, spin-polarised, cell with vacuum): 2.1 h on 16 vCPUs (AMD EPYC).", "HSE06 single point, 2 runs (40 atoms, 9 k-points, spin-polarised, cell with vacuum): 44 to 84 min each on 16 vCPUs (AMD EPYC).", "Together these used 416 vCPU-hours.", "These runs were for 4 cuts of its faces together."]}}